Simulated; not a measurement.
{"formula": "RbYFeBr6", "space_group": "C2", "property": "refractive index and optical absorption", "method": {"name": "r²SCAN+U+rVV10 by independent particles, moved to HSE06's gap, without excitons, local fields, phonons or spin–orbit coupling", "program": "dft", "known_error": "We have no test on magnets, and in our tests on 54 other crystals with direct gaps over 1.2 eV, it missed the refractive index measured below the gap by 3% on average."}, "notes": ["In a magnet one shift for all transitions is crude, and those within an ion's own shell, which colour many such crystals, are missing.", "The onsets share the error of HSE06's gap. In our tests on 44 magnetic insulators of 3d metals, HSE06 missed the measured gap, mostly an edge of absorption, by 0.7 eV on average, and was usually too wide.", "The remaining notes are on the crystal's structure and ground state.", "The crystal's structure is within 0.1 Å of space group P312.", "In our tests on five chlorides and bromides, the gap in r²SCAN with a U was up to 1.5 eV too narrow.", "r²SCAN+U+rVV10 can choose the wrong magnetic order, or give one to a crystal that really has none.", "With a U, an order of the d orbitals can distort a crystal far more than it really does."], "caution": "The crystal's structure or ground state is in some doubt; see the notes after the results.", "structure": {"cell": {"a": 7.044, "b": 12.151, "c": 7.396, "beta": 90.39}, "sites": [["Rb", "2a", 0, 0, 0], ["Y", "2b", 0, 0.3316, 0.5], ["Fe", "2b", 0, 0.6673, 0.5], ["Br", "4c", 0.1297, 0.508, 0.7105], ["Br", "4c", 0.173, 0.8123, 0.7097], ["Br", "4c", 0.1971, 0.1828, 0.716]], "relaxed_in": "r²SCAN+U+rVV10 (U = 2.5 eV on Fe)", "starting_structure": "a calculated one from the Alexandria database"}, "values": {"refractive_index_at_long_wavelengths": 1.78, "electronic_permittivity": 3.17, "refractive_index_at_589_nm": 1.82, "refractive_index_at_589_nm_by_polarisation": {"at 15° from c": 1.8, "along b": 1.83, "at 16° from a": 1.83}, "birefringence_at_long_wavelengths": 0.024, "birefringence_at_589_nm": 0.029, "abbe_number": 28, "onset_of_direct_absorption_at_1_per_μm_eV": 4.24, "onset_above_band_gap_eV": 0.41, "onset_of_direct_absorption_at_10_per_μm_eV": 5.09, "direct_absorption_at_589_nm_per_μm": 0, "efficiency_of_an_ideal_solar_cell_0.5_μm_thick_by_direct_absorption_percent": 0.0}, "ground_state": {"method": "r²SCAN+U+rVV10", "program": "dft", "energy_above_hull_meV_per_atom": 36, "magnetic_order": "antiferromagnetic", "kind_of_order_is_decided_in_this_method": false}, "notes_on_the_results": {"notes": ["Every transition is moved up by 0.66 eV, which makes the least direct gap 3.84 eV, as in HSE06. That is also its band gap, to within 0.02 eV.", "The transition across r²SCAN+U+rVV10's least direct gap is forbidden or nearly so: its Kane energy 2|p|²/m is under 0.01 eV. The first transition at that point whose mean Kane energy is 1 eV or more lies 2.04 eV higher.", "Direct absorption that is under 1 per μm, but can still matter in a thick piece, begins at the least direct gap of 3.84 eV.", "Some polarisation reaches 1 per μm at 4.22 eV, and at 4.56 eV all of them do, a spread of 0.34 eV. The first polarisation lies at 29° from a and the last at 40° from c, 76° apart. In between, the strongest absorption falls back to 0.08 per μm, at 4.43 eV.", "Up to 11 eV, the mean ε₂, smoothed by 0.1 eV, has peaks of 1.1 at 5.2 eV, 3.0 at 6.1 eV, 4.5 at 7.7 eV and 4.2 at 9.5 eV.", "The remaining notes are on the crystal's structure and ground state.", "The crystal's relaxation began in space group P312 with 9 atoms in the primitive cell, and didn't keep that symmetry.", "The magnetic order is undecided, since the lowest states are too close to rank with confidence. The spins lie 7.0 Å or more apart and hardly couple, so they would be paramagnetic at all but the lowest temperatures.", "The gap depends on the order: in r²SCAN+U+rVV10 and on the same k-points, another state, with a net moment of 4.0 μB per formula unit, has a gap that is 0.08 eV narrower."]}, "run_times": {"this_property": ["HSE06 single point with band energies (18 atoms, 8 k-points, bands at 6 k-points, spin-polarised): 4.4 min on 16 vCPUs (Intel Xeon).", "r²SCAN+U+rVV10 single point with independent-particle optics (18 atoms, 90 k-points, 206 bands, k·p interpolation between the k-points, spin-polarised): 7.4 min on 16 vCPUs (Intel Xeon).", "r²SCAN+U+rVV10 single point with independent-particle optics (18 atoms, 90 k-points, 1 k-point for the optics, 64 empty bands, spin-polarised): 9.6 min on 16 vCPUs (Intel Xeon).", "Together these used 5.7 vCPU-hours."]}}